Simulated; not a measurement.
{"formula": "CuAu6In3", "space_group": "R-3", "property": "orbital make-up of the electronic states", "method": {"name": "r²SCAN, with Löwdin's projections of the states", "program": "our DFT code", "known_error": "In our tests on 61 crystals, our DFT code and VASP agreed within 0.05 eV on a centre and 1 point on a share nine times in ten, but another choice of orbitals often changes a share by 10 to 60% of itself, and typically moves a centre by 0.1 eV, or by 0.3 for an early metal's d and 0.7 for a metal's p."}, "notes": ["Our DFT code projects the states on free atoms' orbitals, made orthogonal by Löwdin's method, and our own script averages over energy, so counts and shares are approximate.", "A shell's centre is the mean energy of the middle 80% of its filled states, over all its element's atoms, and its marks are the means around their 10% and 90% points. Its count includes its share of the bonds, so a formally empty shell has one too.", "Energies are from the Fermi level, and states are counted down to −12 eV, or −17 for In 5s and In 5p. A shell may have gaps between its marks, so its centre is a mean and needn't be a level. Weight in a distant band can pull a mark far out, and the centre too.", "Densities of states are of both spins, and are converged to about 5%, except beside narrow peaks and in dips. Those at the Fermi level are averaged over about 0.1 eV, so beside a steep edge they take in its tail.", "The rest of the states lies in shells that aren't named, such as most elements' outer s, or in no orbital, as between the atoms. Most metals' empty p shells aren't projected on, so their neighbours' counts and shares take in part of that weight.", "These states are calculated without spin–orbit coupling, which would split Au 5d and In 5p."], "values": {"filled_shells": {"Cu 3d": {"electrons_per_atom": 9.8, "centre_eV": -2.52, "lower_mark_eV": -4.5, "upper_mark_eV": -1.8}, "Au 5d": {"electrons_per_atom": 9.7, "centre_eV": -4.78, "lower_mark_eV": -6.3, "upper_mark_eV": -3.0}, "In 5s": {"electrons_per_atom": 1.3, "centre_eV": -5.76, "lower_mark_eV": -8.9, "upper_mark_eV": -1.0}, "In 5p": {"electrons_per_atom": 2.3, "centre_eV": -3.92, "lower_mark_eV": -7.5, "upper_mark_eV": -0.5}}, "states_at_the_fermi_level_per_eV_per_atom": 0.31, "mean_states_per_eV_per_atom_in_ranges_from_the_fermi_level": {"−1.5 to 0 eV": 0.34, "−0.3 to 0 eV": 0.32, "0 to 0.3 eV": 0.31, "0 to 1.5 eV": 0.28}, "shares_at_the_fermi_level_percent": {"In 5p": 42, "Au 5d": 17, "In 5s": 11, "Cu 3d": 4, "the rest": 26}, "states_at_the_fermi_level_per_eV_per_atom_of_its_element": {"Cu 3d": 0.13, "Au 5d": 0.088, "In 5s": 0.11, "In 5p": 0.44}}, "structure": {"cell": {"a": 11.897, "c": 9.255}, "sites": [["Cu", "3a", 0, 0, 0], ["Cu", "3b", 0, 0, 0.5], ["Au", "18f", 0.0501, 0.228, 0.0871], ["Au", "18f", 0.0602, 0.2337, 0.4162], ["In", "18f", 0.0544, 0.2217, 0.7425]], "relaxed_in": "r²SCAN", "starting_structure": "a calculated one from the Alexandria database"}, "ground_state": {"method": "r²SCAN", "program": "our DFT code", "energy_above_hull_meV_per_atom": 33, "magnetic_order": "none"}, "notes_on_the_results": {"notes": ["Within 1.5 eV of the Fermi level the density of states, per eV and atom and averaged over about 0.1 eV, is highest (0.39) at −1.05 eV. Within 1.5 eV of the Fermi level it is lowest (0.20) at +0.65 eV."]}, "run_times": {"this_property": ["Our DFT code, r²SCAN single point with density of states (20 atoms, 5×5×5 k-mesh, 10×10×10 k-mesh for the density of states): 2.1 min on 16 vCPUs (Intel Xeon)."]}}